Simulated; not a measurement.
{"fragment": "CH3", "formula": "CH3", "covered_by": "Cl*, 6 in the cell, or 6.0 a nm²", "face": "Rh(111)", "about": "Part of a network of reactions for the thermal atomic layer deposition of Rh on itself. The slab was cut from the crystal at rev-vdW-DF2's lattice (a = 3.811 Å), and is 6.6 Å thick, with its lowest 50% of atoms held. In rev-vdW-DF2's tests of this slab with Cl, CO and an adatom, a finer k-mesh than the energies' moved an energy of adsorption by up to 0.01 eV (0.6%), a wider cell (where the site was the same) by 0.04 eV (2.1%), and more held layers by 0.06 eV (3.0%), where the percentages are of those energies' mean size. The clean slab has no moment in rev-vdW-DF2, but r²SCAN+rVV10 has a magnetic state that is 3 meV an atom lower, which isn't used.", "method": "Plane-wave PAW DFT in our DFT code. rev-vdW-DF2 made the structures and vibrations, from starts that learned potentials proposed, and r²SCAN+rVV10, optB88-vdW and RPBE are single points on those structures. optB88-vdW is close kin to rev-vdW-DF2, so their agreement shows little. RPBE has no dispersion, so it binds large fragments too weakly, to the slab and to each other. A star marks what is adsorbed. Energies are electronic, with no zero-point energy unless they say so. PET-MAD ran with D3 dispersion. The slab is Rh64, with its lowest 32 atoms held, in a cell of 1.01 nm² by 22.5 Å, with a dipole correction. Its k-mesh is 2×2 shifted for structures and 3×3 shifted for energies, which are extrapolated from a Gaussian smearing of 0.2 eV. Each energy had a search for lower electronic states. rev-vdW-DF2's also tested for a magnet, and the other methods have spin only where it found one. In a bond or a structure the slab's atoms are marked (s) and the layer's (l), and z is from the slab's highest atom under the layer alone. Atoms count as bonded within 1.22 times the sum of their covalent radii plus 0.1 Å, and hollows of different stacking aren't told apart. Wavenumbers are with the slab held still, so by the reduced mass the stretch of a bond to one of its atoms is too low, by up to about half where that atom is much the lighter. The layer is held still too, so the stretch of a heavy atom's bond to one of its light atoms can be several times too low. The layer's copies are spectators, and whatever the equation names is added to them. Every structure has that same count, which stay whole on the slab but are arranged anew, and its energy is taken against the layer alone, as its own search arranged it, which needn't be the lowest way. What is added can squeeze the spectators into the rest of a small cell, which can cost more than on a wide face at this coverage. Only a metal atom that is added, bare or in a complex, may bond to spectators, and not if one of its ligands is their like. Any other bond to one counts as another species, and so as another step. Whether such a layer would form, or last at a process's temperature, isn't tested here.", "the_layer_alone_in_rev-vdW-DF2": {"copies_by_their_bonds": {"Cl to 3 Rh": 4, "Cl to 2 Rh": 2}}, "known_errors": ["Against 9 binding energies of H, O and small molecules on Ru, Rh and Ir, derived from measurements, the mean absolute error was 0.33 eV (29% of the mean size) in rev-vdW-DF2, 0.49 (43%) in r²SCAN+rVV10, 0.33 (29%) in optB88-vdW and 0.29 (25%) in RPBE. In rev-vdW-DF2, all of them were too strong. RPBE's error is mostly that of NH₃ and two alkanes, which it binds too weakly or not at all. In rev-vdW-DF2, 7 differences between them of over 0.2 eV (0.61 on average) were 25% off, and 100% had the right sign. So rev-vdW-DF2 missed our pass mark (0.2 eV and 25%, with differences under 50% off and 85% right in sign). Trends between faces are barely tested. No measured case had a halogen, a precursor or a large ligand, or was on Mo or a compound.", "That check is of clean faces. Among spectators only two values were checked, water's binding among O on Ru and CO's barrier to burning among O on Rh (with 0.44 of a layer, against the measured 0.5), and the mean absolute error was 0.18 eV (20% of the mean size) in rev-vdW-DF2, 0.33 (37%) in r²SCAN+rVV10, 0.18 (21%) in optB88-vdW and 0.27 (30%) in RPBE. These are too few for a pass.", "A lower arrangement may exist. A fragment that is no step's reactant has seldom had such a start.", "Of 161 random states and tops on covered faces, a search twice as long from another seed found one lower by over 0.1 eV for 29 (18%), by 1.12 eV at most, and only a higher one for 25. It found one for 1 of the 2 that had none.", "In 14 random cases with no spin in the narrower cells, VASP's r²SCAN+rVV10 gave the saddles' heights over their two ends within 0.008 eV of this program's on average (1.0% of their mean size), and 0.04 eV at worst."], "search": "The learned potential PET-MAD relaxed 72 starts, and then 32 changes to the lowest. Some were set aside, as it bonded to a spectator (18 starts). Another learned potential relaxed the lowest again. DFT relaxed 5 of the proposed structures.", "reaction": "CH3(g) → CH3*", "its_energy_eV": {"covered": {"rev-vdW-DF2": -2.06, "r²SCAN+rVV10": -1.99, "optB88-vdW": -2.06, "RPBE": -1.4, "range": "0.66 eV, 35% of their mean size (0.07 eV without RPBE)", "signs": "agree"}, "clean": {"rev-vdW-DF2": -2.13, "r²SCAN+rVV10": -2.13, "optB88-vdW": -1.99, "RPBE": -1.41}}, "rise_from_the_clean_face_eV": {"rev-vdW-DF2": 0.07, "r²SCAN+rVV10": 0.14, "optB88-vdW": -0.07, "RPBE": 0.02, "range": "0.21 eV, of values near zero (0.21 eV without RPBE)", "signs": "differ"}, "in_rev-vdW-DF2": {"bonded": "C to 1 Rh", "bonded_on_the_clean_face": "C to 3 Rh", "bonds_to_the_slab_Å": {"C1–Rh(s)": [2.09]}, "own_bonds_Å": {"C1–H2": 1.1, "C1–H3": 1.1, "C1–H4": 1.1}, "bader_charge_e": -0.09, "bader_charges_e": {"C1": -0.15, "H2": 0.02, "H3": 0.02, "H4": 0.02}, "work_function_eV": {"the_layer_alone": 5.45, "with_it": 5.46}, "wavenumbers_cm-1": "142 146 147 453 685 688 1131 1372 1374 2933 3037 3038", "to_the_nearest_spectators_Å": ["H4–Cl(l) 3.14", "H2–Cl(l) 3.14", "H3–Cl(l) 3.14"], "structure_Å": "C1 0.00 0.00 2.15; H2 0.31 0.99 2.49; H3 -1.02 -0.23 2.49; H4 0.71 -0.77 2.49; Rh(s) 0.02 0.00 0.06; Cl(l) 2.78 -3.04 1.84; Cl(l) 1.25 3.92 1.85; Cl(l) -4.02 -0.88 1.84"}, "run_times": ["a search for a fragment's layers with the learned potential PET-MAD (80 atoms): 1,320 s on 16 vCPUs (AMD EPYC).", "anneals by molecular dynamics, and relaxations with a learned potential, and not DFT (70 atoms): 82 s on one shared H100.", "relaxations with a learned potential, and not DFT, 2 runs (70 to 74 atoms): 1 to 2 s each on one shared H100.", "rev-vdW-DF2 relaxation of a slab in our DFT code, 9 runs (70 to 74 atoms): 43 to 236 s each on 16 vCPUs (AMD EPYC, Intel Xeon).", "rev-vdW-DF2 single point on a slab in our DFT code, with a search for lower electronic states, 3 runs (70 to 74 atoms): 22 to 1,796 s each on 16 vCPUs (AMD EPYC, Intel Xeon).", "a search for a fragment's poses with the learned potential PET-MAD (68 atoms): 104 s on 16 vCPUs (AMD EPYC).", "a search for a fragment's poses among spectators with the learned potential PET-MAD (74 atoms): 226 s on 16 vCPUs (Intel Xeon).", "r²SCAN+rVV10 single point on a slab in our DFT code, with a search for lower electronic states, 2 runs (70 to 74 atoms): 106 to 439 s each on 16 vCPUs (AMD EPYC, Intel Xeon).", "optB88-vdW single point on a slab in our DFT code, with a search for lower electronic states, 2 runs (70 to 74 atoms): 40 to 237 s each on 16 vCPUs (AMD EPYC, Intel Xeon).", "RPBE single point on a slab in our DFT code, with a search for lower electronic states, 2 runs (70 to 74 atoms): 27 to 122 s each on 16 vCPUs (AMD EPYC, Intel Xeon).", "rev-vdW-DF2 force constants of an adsorbate by finite differences in our DFT code (74 atoms): 467 s on 16 vCPUs (AMD EPYC)."]}